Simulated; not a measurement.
{"material": "amorphous Lu₀.₇Ga₀.₃O₁.₀₉N₀.₂₇ on Si", "family": "amorphous insulators on silicon, germanium and other cubic channels", "design": {"channel": "Si", "host": "Lu", "guest": "Ga", "share": 0.3, "nitrogen": 0.2}, "what": "band alignment of amorphous Lu₀.₇Ga₀.₃O₁.₀₉N₀.₂₇ and Si(001), as the mean of 10 stacks", "method": "A stack is periodic, with two abrupt interfaces on Si(001), and has no native oxide, interlayer, hydrogen or fixed charge. The insulator has just enough extra anions to take the electrons of the faces' cut bonds. The insulator was melted and quenched between the faces by the learned potential PET-MAD, with every mass set to 25 u, under restraints that keep the channel whole, its back bonds free of anions, the anions apart and the film unpolarised. Then r²SCAN relaxed it for up to about eight steps at one k-point, with the channel's inner planes held, and lined up the two sides by the potentials at their atoms. The insulator's edges are medians over 6 cells of the glass alone, which PET-MAD quenched and r²SCAN relaxed. They are from PBE0 with 1/ε∞ of exact exchange, in one snapshot of PET-MAD's zero-point and 300 K vibrations. The channel's edges are HSE06's at r²SCAN's lattice, with the valence edge raised as spin–orbit coupling raises r²SCAN's. The code is our DFT code, but for the channel's lattice and spin–orbit shift and the glass's ε∞, which are VASP's. The optical permittivity is from r²SCAN in VASP.", "check_against_measurements": {"summary": "This method failed its check, against internal photoemission from one group on 12 channels and photoemission from seven groups on silicon. Between channels, a change in the insulator's conduction edge over the channel's valence edge was 0.68 eV off (root mean square), where 0.5 was allowed and predicting no change gives 0.70. A change of insulator was 0.69 eV off for electrons, against 0.64, and 0.87 for holes, against 0.92. Without silica, both were about twice as far off as predicting no change. Against internal photoemission, the conduction edges of insulators other than silica lay 0.5 eV too low on silicon, on average, and 0.5 eV too high on germanium. Barriers for holes were 0.7 eV too high on average, and Al₂O₃'s and HfO₂'s on silicon 0.9 to 2.3 eV too high. Nine of the alloy channels weren't compared, SiGe among them. The channel's gap, which the barrier for electrons subtracts, is unchecked, as are the density, the permittivity and the bonds.", "properties": {}}, "caveats": ["The potential feels no long-range field, and it sets where the ions near the interface end up, and so the interface's dipole. Melting eight pairs again in r²SCAN moved their mean barriers by up to 0.7 eV, and the standard errors leave that out.", "A stack has a gap if r²SCAN gives it over 0.3 eV at its one k-point. The others are averaged in, and the mean is unsound if they are the majority.", "By our own rule, a cell is partly crystallised if its cations' strongest Bragg peak is over half a perfect crystal's. Glassy ones have 0.15 to 0.4 of it, and some lie between.", "The hybrid's gaps of these glasses can miss those of real films by about 2 eV either way. Silica's is 9.9 eV against a measured 8.9 (Afanas'ev and Stesmans, 2000)."], "against_photoemission": "This very pair wasn't compared. In the check's Lu₂O₃ on Si, the insulator's conduction edge over the channel's valence edge is 0.32 eV below one group's measured value, and the barrier for holes is 0.57 eV above what follows from that group's gap of the insulator. Nitrogen moves the valence edge, and this design may miss by another amount.", "percent_of_stacks_with_a_gap": 60.0, "channel_gap_ev": 1.117, "values": {"electron_barrier_ev": 1.0, "hole_barrier_ev": 2.075, "insulator_gap_ev": 4.192, "density_g_cm3": 8.385, "optical_permittivity": 4.072}, "standard_errors_of_sampling": {"electron_barrier_ev": 0.121, "hole_barrier_ev": 0.119, "insulator_gap_ev": 0.073, "density_g_cm3": 0.053, "optical_permittivity": 0.019}, "standard_deviation_between_stacks_ev": 0.339, "with_the_glass_edges_from": {"r2scan": {"electron_barrier_ev": 0.532, "hole_barrier_ev": 1.118}, "hse06": {"electron_barrier_ev": 0.808, "hole_barrier_ev": 1.72}, "dielectric_dependent_pbe0_at_rest": {"electron_barrier_ev": 1.129, "hole_barrier_ev": 2.091}}, "partly_crystallised_but_counted_with_the_rest": {"stacks": "0 of 10", "cells_of_the_glass": "0 of 6"}, "definitions": "The barrier for holes is the channel's valence edge less the insulator's, and that for electrons is the insulator's conduction edge less the channel's. By our own rule, the glass's valence edge passes over one filled level for every 20 anions, which in oxides usually puts it 0.2 to 0.7 eV under the highest, and with nitrogen can put it further. Its conduction edge passes over up to as many empty levels that are spread over fewer than ten atoms.", "run_times": ["r²SCAN and HSE06 on the channel's crystal in our DFT code (8 atoms): 26 s on 16 vCPUs (Intel Xeon).", "melt, quench and vibrations of the glass with PET-MAD, 6 runs (111 atoms): 1,173 to 3,582 s each on 4 vCPUs (AMD EPYC, Intel Xeon).", "r²SCAN relaxation of the glass in our DFT code, 6 runs (111 atoms): 244 to 624 s each on 16 vCPUs (AMD EPYC, Intel Xeon).", "levels of the glass in our DFT code, once with HSE06 and twice with dielectric-dependent PBE0, 6 runs (111 atoms): 825 to 2,469 s each on 16 vCPUs (Intel Xeon).", "melt and quench of the insulator on the channel with PET-MAD, 10 runs (221 atoms): 645 to 1,424 s each on 16 vCPUs (AMD EPYC, Intel Xeon).", "r²SCAN relaxation of the stack in our DFT code, 10 runs (221 atoms): 198 to 545 s each on 16 vCPUs (AMD EPYC, Intel Xeon)."]}